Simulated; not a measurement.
{"formula": "LiTaO3", "space_group": "Pnma", "property": "point defect", "of": {"defect": "O vacancy", "site": ["O", "4c", 0.3917, 0.25, 0.6924]}, "method": {"name": "DD-RSH-CAM supercell at one k-point, with the atoms held where r²SCAN left them after a search in PBEsol, and corrected for its size", "program": "VASP 6.6.1, with our DFT code for the band gap and the permittivities, and pydefect 0.10.1 for the correction", "known_error": "Seven anion vacancies' levels were 0.2 eV from measured ones on average."}, "notes": ["VASP then ran DD-RSH-CAM on four of the defect's structures and on the perfect cell, with the atoms held. Those are the states that were stable in r²SCAN or might become so, and the hybrid hasn't tested any other charge. The valence-band top is the perfect cell's highest level, moved by r²SCAN's step from its k-point to the true top, and the gap of 5.4 eV is DD-RSH-CAM's by our DFT code. These values leave out spin–orbit coupling, which hardly changes the ground state's gap. DD-RSH-CAM's share of exact exchange falls from 100% at short range to 22% at long range, which is the inverse of the crystal's electronic permittivity, and is half way between at 0.3 Å. Where a band edge is made of d levels whose shell isn't full, DD-RSH-CAM's gap can be far too wide: by 1 to 3 eV in the monoxides from MnO to NiO (Liu et al., 2020, J. Phys.: Condens. Matter 32, 015502). In our tests it is 0.7 eV too wide in TiO₂, whose shell is empty, and in LiCoO₂, whose cobalt has no moment, it is 6.5 eV where HSE06 gives 4.2.", "The remaining notes are on the crystal's structure and ground state.", "In a wide-gap oxide of Ti, V, Nb, Ta, Mo or W, the gap in r²SCAN is typically 0 to 15% below the measured edge of absorption, by our tests."], "caution": "Some of these results are doubtful; see the notes after them.", "structure": {"cell": {"a": 5.076, "b": 8.499, "c": 4.702}, "sites": [["Li", "4a", 0, 0, 0], ["Ta", "4c", 0.0564, 0.25, 0.4431], ["O", "4c", 0.3917, 0.25, 0.6924], ["O", "8d", 0.2022, 0.6023, 0.7068]], "relaxed_in": "r²SCAN", "starting_structure": "a calculated one from the Materials Project"}, "values": {"host_band_gap_eV": 5.43, "stable_charges": [2, 1, 0], "further_charges_may_be_stable": true, "transition_levels": [{"charges": "+2/+1", "above_valence_band_eV": 4.79, "below_conduction_band_eV": 0.64}, {"charges": "+1/0", "above_valence_band_eV": 5.0, "below_conduction_band_eV": 0.43}]}, "ground_state": {"method": "r²SCAN", "program": "our DFT code", "energy_above_hull_meV_per_atom": 111, "magnetic_order": "none"}, "notes_on_the_results": {"notes": ["Charges from +2 to 0 were calculated, in a supercell of 80 atoms whose images lie 9.9 Å apart. There, at one mean-value k-point, away from Γ, VASP relaxed seven defect structures with PBEsol, and then, with r²SCAN, the best at each charge that the defect held. A relaxation stops, often at its first step in the second functional, once it is predicted to gain under 4 meV more in the first or 8 meV in the second, and that gain is counted. One that runs out of steps may have up to 50 meV left. The size correction (after Kumagai and Oba) uses a static permittivity of 19 to 76 by axis. Of two sites it is on the one that is lowest at a charge of +2, by 0.33 eV in PBEsol. Its other charges were started only there, and on another site its levels may differ.", "As the Fermi level rises through the gap, the defect's charge goes from +2 to +1, then 0. (+2/+1) lies 4.79 eV above the valence-band top and 0.64 eV below the conduction-band bottom. (+1/0) lies 5.00 eV above the valence-band top and 0.43 eV below the conduction-band bottom. No negative state was found to be stable in the gap.", "Counting from the valence-band top, the study from r²SCAN's energies, in HSE06's gap of 4.2 eV, has (+2/+1) at 3.77 eV; (+1/0) unsettled at 4.06 eV. That puts (+2/+1) 0.47 eV below HSE06's conduction-band bottom. That study's energy at a charge of +1 isn't plain r²SCAN's, whose self-interaction tends to spread a carrier. The trapped electron's energy is taken from its orbital, as calculated in the same structure without that carrier.", "At a charge of +2, its 2 nearest Ta (at first 1.91 to 2.07 Å away) move about 0.3 Å outwards. At a charge of +1, with one unpaired electron and 55% of the atoms' spin on one Ta, its 2 nearest Ta (at first 1.91 to 2.07 Å away) move about 0.15 Å outwards. At a charge of 0, its 2 nearest Ta (at first 1.91 to 2.07 Å away) move by under 0.05 Å on average.", "At a charge of +1, DD-RSH-CAM leaves a force of 0.8 eV/Å, net of any in the perfect cell, on an atom, so that state might gain up to some tenths of an eV by relaxing. With self-interaction taken out, the study in r²SCAN traps an electron 0.47 eV from the conduction-band bottom, at a charge of +1. Methods can differ by half an eV or more on such a carrier, even on one structure.", "No run was made at a negative charge, since the search stops where PBEsol shows no level of the defect's own for more electrons, so such a state isn't ruled out.", "The charge +1 is stable by only 0.10 eV, which is within this method's error, so it may not be stable at all.", "The remaining notes are on the crystal's structure and ground state.", "The crystal lies 111 meV per atom above another structure of this formula, a measured one (COD 2101846) in space group R3c."]}, "run_times": {"this_property": ["Our DFT code, r²SCAN DFPT permittivity and Born charges with their ground state (20 atoms, 48 k-points, further k-points of its own for the field's response): 10 s on 16 vCPUs (AMD EPYC).", "Our DFT code, RPA@r²SCAN dielectric matrix at one q-point with its ground state (20 atoms, 4 k-points, 846 empty bands, 150 eV screening cutoff): 29 s on 16 vCPUs (Intel Xeon).", "Our DFT code, DD-RSH-CAM single point (20 atoms, 32 k-points): 65 s on 16 vCPUs (Intel Xeon).", "Our DFT code, r²SCAN single point (20 atoms, 48 k-points): 11 s on 4 vCPUs (AMD EPYC).", "Our DFT code, HSE06 single point (20 atoms, 32 k-points): 26 s on 16 vCPUs (AMD EPYC).", "Our DFT code, r²SCAN single point with band energies (20 atoms, 108 k-points, bands at 4 k-points): 16 s on 4 vCPUs (Intel Xeon Platinum 8488C).", "Our DFT code, r²SCAN DFPT Γ-point phonons, permittivity and Born charges with their ground state (20 atoms, 48 k-points, 192-point k-mesh for the field's response in a reduced basis): 4.0 min on 16 vCPUs (AMD EPYC).", "pydefect, finite-size charge corrections, 16 runs: 2 to 7 s each on 4 vCPUs, summing to 43 s.", "Its runs, timed or not, include those on the perfect crystal, and the semilocal search for the defect's structures."]}}